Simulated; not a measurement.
{"formula": "S4N2", "space_group": "P4_2nm", "property": "spin–orbit splittings at the band edges", "method": {"name": "r²SCAN with spin–orbit coupling", "program": "dft", "known_error": "In our tests on 11 semiconductors with no atom heavier than tellurium, r²SCAN's split-off energies were typically 5% under the measured ones (in Carrier and Wei, arXiv:cond-mat/0403409), while its gaps are usually too narrow, and its spin splittings have had only one test against measurement (Sakano et al., arXiv:1205.3005)."}, "notes": ["The bands, and so the gap, were made self-consistent with spin–orbit coupling, with no atom moved."], "caution": "The crystal's structure or ground state is in some doubt; see the notes after the results.", "values": {"r²SCAN_gap_without_the_coupling_eV": 1.48, "r²SCAN_gap_with_the_coupling_eV": 1.48, "valence_top_at": "Γ", "conduction_bottom_at": "A", "valence_spin_splitting_meV": 0, "conduction_spin_splitting_meV": 0, "conduction_spin_splitting_coefficient_α_eV_Å": "under 0.05"}, "structure": {"cell": {"a": 11.151, "c": 3.744}, "sites": [["N", "8d", 0.0713, 0.2449, 0], ["S", "4c", 0.1118, 0.1118, 0.0624], ["S", "4c", 0.3241, 0.3241, -0.0018], ["S", "8d", 0.1434, 0.6503, 0.3278]], "relaxed_in": "r²SCAN+rVV10", "starting_structure": "a measured one from the Crystallography Open Database"}, "ground_state": {"method": "r²SCAN+rVV10", "program": "dft", "energy_above_hull_meV_per_atom": 439, "magnetic_order": "none"}, "notes_on_the_results": {"notes": ["Without the coupling, neither edge is a threefold level that lies clear of the other bands, so no split-off energy is given.", "Spins at the valence edge: the band's two branches lie within 1 meV of each other. At Γ the level is fourfold, or nearly, so no one linear coefficient describes it.", "Spins at the conduction edge: the band's two branches lie within 1 meV of each other. Near A they have no splitting that is linear in k, or one with a coefficient under 0.05 eV Å.", "The remaining notes are on the crystal's structure and ground state.", "In our tests on crystals of molecules, so narrow a gap in r²SCAN+rVV10 was typically 25 to 40% narrower than HSE06's, which may itself be too narrow."]}, "run_times": {"this_property": ["r²SCAN single point, 2 runs (24 atoms): 17 s (24 k-points) and 44 s (80 k-points) on 4 vCPUs (Intel Xeon).", "r²SCAN single point with band energies, 2 runs (24 atoms, 24 k-points): 11 s (bands at 12 k-points) and 25 s (bands at 40 k-points) on 4 vCPUs.", "r²SCAN+SOC single point with band energies (24 atoms, 24 k-points, with a search for the band edges over many further k-points): 2.3 min on 16 vCPUs (Intel Xeon).", "Together these used 44 vCPU-minutes."]}}